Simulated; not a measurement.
{"formula": "La2AgAuGe2", "space_group": "P3m1", "property": "optical response and colour of a metal", "method": {"name": "r²SCAN", "program": "dft", "known_error": "In our tests on 21 metals, its reflectance near 633 nm missed the measured one by 4 percentage points in the median, but by 19 to 28 in copper, TiN and AuAl₂, and in an earlier test by 38 in VN."}, "notes": ["The spectrum is that of independent particles, without local fields or spin–orbit coupling. The free electrons' damping isn't calculated, but taken as 0.1 eV. The transitions between bands are smeared by 0.1 eV, and their lifetimes, which would smooth peaks and dips, are left out.", "A reflectance is a flat surface's at normal incidence, and the colour is that of its mirror reflection in daylight. They and ε are means over polarisations. The film is free-standing and has that mean ε, and the sunlight is AM1.5G. The sphere is far smaller than the wavelength, and a value for a range is a mean over photon energy.", "r²SCAN misplaces the f levels of La, so the transitions from or to them are unreliable."], "caution": "Some of these results are doubtful; see the notes after them.", "structure": {"cell": {"a": 4.524, "c": 8.123}, "sites": [["La", "1a", 0, 0, 0], ["La", "1a", 0, 0, 0.4976], ["Ag", "1b", "1/3", "2/3", 0.7378], ["Au", "1c", "2/3", "1/3", 0.238], ["Ge", "1b", "1/3", "2/3", 0.2759], ["Ge", "1c", "2/3", "1/3", 0.7729]], "relaxed_in": "r²SCAN", "starting_structure": "a calculated one from the Open Quantum Materials Database"}, "values": {"unscreened_plasma_energy_of_free_electrons_eV": null, "polarisation_of_plasmon_and_onset": "none, as they are those of the mean ε", "lowest_plasmon_eV": null, "interband_onset_eV": null, "reflectance_percent": {"450 nm": 47, "550 nm": 46, "633 nm": 54, "650 nm": 56}, "permittivity_at_633_nm": {"ε1": -1.4, "ε2": 18}, "interband_ε2": {"0.5 eV": 4.0, "0.75 eV": 5.3, "1 eV": 7.3, "1.25 eV": 47, "1.5 eV": 40, "2 eV": 17, "3 eV": 12, "5 eV": 8.5}, "plasmonic_quality_−ε1/ε2_at_633_nm": 0.08, "colour_CIELAB": {"L*": 74, "a*": 5, "b*": 1, "C*": 5}, "sunlight_absorbed_by_an_opaque_piece_percent": 47, "daylight_through_a_10_nm_film_percent": 29, "width_of_hyperbolic_range_eV": 0.0, "absorption_of_a_small_sphere_in_water_um2_per_um3": {"400 to 700 nm": 16, "700 to 1350 nm": 2.6}, "mean_interband_ε2_from_800_to_2500_nm": 21}, "ground_state": {"method": "r²SCAN", "program": "dft", "energy_above_hull_meV_per_atom": 2, "magnetic_order": "none"}, "notes_on_the_results": {"notes": ["In this method it is a semimetal, whose few free carriers depend on how the Fermi level is smeared. Their plasma energy comes out about 1.0 eV (1.2 across c and 0.6 along c), which is too rough to count as a value, and the plasmon gets none either.", "Up to 8 eV, the mean ε₂ of the transitions between bands has local peaks of 42 at 1.4 eV and 9.8 at 5.2 eV. It is already over 1 at 0.3 eV, the lowest energy that is looked at, so no onset is given.", "Between 0.5 and 5 eV, a small sphere of it in water absorbs with its most prominent peak at 4.68 eV, where its cross-section for each volume is 62 μm² per μm³ and ε is −2.7 + 6.9i for the polarisation that absorbs most. The sphere's plasmon needs ε₁ near −3.5 and a small ε₂.", "From 4.72 eV to 5.15 eV, ε₁ is negative for one polarisation and positive for another, and that is the widest of several such stretches. But to count as hyperbolic it has to be larger in size than ε₂ in both, and no such range is 0.05 eV wide. Within that stretch it comes nearest at 4.91 eV, where ε is 1.3 + 8.6i across c and −0.97 + 6.6i along c."]}, "run_times": {"this_property": ["r²SCAN single point with independent-particle optics (6 atoms, 450 k-points, 109 bands, k·p interpolation between the k-points): 75 s on 4 vCPUs (AMD EPYC)."]}}